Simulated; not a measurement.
{"formula": "CaLaGa2", "space_group": "P4/mmm", "property": "optical response and colour of a metal", "method": {"name": "r²SCAN", "program": "dft", "known_error": "In our tests on 21 metals, its reflectance near 633 nm missed the measured one by 4 percentage points in the median, but by 19 to 28 in copper, TiN and AuAl₂, and in an earlier test by 38 in VN."}, "notes": ["The spectrum is that of independent particles, without local fields or spin–orbit coupling. The free electrons' damping isn't calculated, but taken as 0.1 eV. The transitions between bands are smeared by 0.1 eV, and their lifetimes, which would smooth peaks and dips, are left out.", "A reflectance is a flat surface's at normal incidence, and the colour is that of its mirror reflection in daylight. They and ε are means over polarisations. The film is free-standing and has that mean ε, and the sunlight is AM1.5G. The sphere is far smaller than the wavelength, and a value for a range is a mean over photon energy.", "r²SCAN misplaces the f levels of La, so the transitions from or to them are unreliable.", "The lowest plasmon is taken as the first energy at which ε₁ rises through zero with an ε₂ under 2, or under 5 if that zero is sharp. The strongest peak of energy loss can lie far higher. Over 8 eV ε₁ often grazes zero, so the plasmon can be many eV wide, and another zero could have counted. Its energy hasn't been tested against measurement."], "caution": "The crystal's structure or ground state is in some doubt; see the notes after the results.", "structure": {"cell": {"a": 3.689, "c": 7.512}, "sites": [["Ca", "1a", 0, 0, 0], ["La", "1b", 0, 0, 0.5], ["Ga", "2h", 0.5, 0.5, 0.2358]], "relaxed_in": "r²SCAN", "starting_structure": "a calculated one from the Alexandria database"}, "values": {"unscreened_plasma_energy_of_free_electrons_eV": 4.48, "least_unscreened_plasma_energy_over_polarisations_eV": 4.41, "polarisation_of_plasmon_and_onset": "none, as they are those of the mean ε", "lowest_plasmon_eV": 11.27, "interband_onset_eV": null, "reflectance_percent": {"450 nm": 61, "550 nm": 65, "633 nm": 64, "650 nm": 63}, "permittivity_at_633_nm": {"ε1": -7.7, "ε2": 28}, "interband_ε2": {"0.5 eV": 25, "0.75 eV": 27, "1 eV": 26, "1.25 eV": 31, "1.5 eV": 29, "2 eV": 27, "3 eV": 9.6, "5 eV": 3.4}, "plasmonic_quality_−ε1/ε2_at_633_nm": 0.27, "colour_CIELAB": {"L*": 84, "a*": -1, "b*": 3, "C*": 3}, "sunlight_absorbed_by_an_opaque_piece_percent": 38, "daylight_through_a_10_nm_film_percent": 20, "width_of_hyperbolic_range_eV": 0.0, "absorption_of_a_small_sphere_in_water_um2_per_um3": {"400 to 700 nm": 16, "700 to 1350 nm": 4.6}, "mean_interband_ε2_from_800_to_2500_nm": 28}, "ground_state": {"method": "r²SCAN", "program": "dft", "energy_above_hull_meV_per_atom": 95, "magnetic_order": "none"}, "notes_on_the_results": {"notes": ["The free electrons' plasma energy is 4.48 eV (4.4 across c and 4.6 along c). The mean ε₁ first rises through zero at 0.95 eV, but with an ε₂ of 28 that is too damped to count as a plasmon. The lowest zero that is sharp, or has little loss, is the plasmon at 11.27 eV.", "Up to 8 eV, the mean ε₂ of the transitions between bands has local peaks of 31 at 1.3 eV, 9.1 at 4.3 eV and 5.0 at 5.9 eV. It is already over 1 at 0.3 eV, the lowest energy that is looked at, so no onset is given. A clear window, in which it stays under 1 just above the plasmon, is looked for only where the plasmon lies under 5 eV.", "Between 0.5 and 5 eV, a small sphere of it in water absorbs with its most prominent peak at 4.91 eV, where its cross-section for each volume is 151 μm² per μm³ and ε is −3.7 + 3.0i for the polarisation that absorbs most. The sphere's plasmon needs ε₁ near −3.5 and a small ε₂.", "From 0.94 eV to 1.00 eV, ε₁ is negative for one polarisation and positive for another. But to count as hyperbolic it has to be larger in size than ε₂ in both, and no such range is 0.05 eV wide. Within that stretch it comes nearest at 0.96 eV, where ε is 1.2 + 28i across c and −1.6 + 28i along c.", "The remaining notes are on the crystal's structure and ground state.", "Another structure of this formula, one from OQMD in space group Amm2, lies 73 meV per atom below the crystal."]}, "run_times": {"this_property": ["r²SCAN single point with independent-particle optics (4 atoms, 576 k-points, 71 bands, k·p interpolation between the k-points): 2.0 min on 4 vCPUs (Intel Xeon)."]}}